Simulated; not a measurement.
{"formula": "USb2O6", "space_group": "C2/m", "property": "band gap", "method": {"name": "HSE06, without phonons or spin–orbit coupling, but for the values that name the coupling", "program": "dft", "known_error": "In our three tests on gaps that end in an empty f level, HSE06 without spin–orbit coupling lay 0 to 1.1 eV above the measured optical gap."}, "notes": ["The change that spin–orbit coupling makes to the gap is from HSE06 made self-consistent with it."], "values": {"band_gap_eV": 2.6, "gap_type": "direct", "valence_top_at": "Γ", "conduction_bottom_at": "Γ", "least_direct_gap_eV": 2.6, "band_gap_with_spin_orbit_eV": 2.45, "least_direct_gap_with_spin_orbit_eV": 2.45}, "structure": {"cell": {"a": 13.542, "b": 3.975, "c": 5.054, "beta": 103.96}, "sites": [["U", "2a", 0, 0, 0], ["Sb", "4i", 0.3085, 0, 0.2646], ["O", "4i", 0.0837, 0, 0.3402], ["O", "4i", 0.1962, 0, 0.9039], ["O", "4i", 0.4321, 0, 0.1277]], "relaxed_in": "r²SCAN+rVV10", "starting_structure": "a measured one from the Crystallography Open Database"}, "ground_state": {"method": "r²SCAN+rVV10", "program": "dft", "energy_above_hull_meV_per_atom": 7, "band_gap_eV": 1.42, "band_gap_with_spin_orbit_eV": 1.24, "magnetic_order": "none"}, "run_times": {"this_property": ["HSE06 single point with band energies (9 atoms, 120 k-points, bands at 4 k-points): 91 s on 16 vCPUs (AMD EPYC).", "HSE06 single point (9 atoms, 36 k-points): 20 s on 16 vCPUs (AMD EPYC).", "HSE06+SOC single point (9 atoms, 36 k-points): 72 s on 16 vCPUs (AMD EPYC).", "Together these used 49 vCPU-minutes."]}}